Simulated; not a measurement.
{"formula": "La2HfO5", "space_group": "C2/c", "property": "orbital make-up of the electronic states", "method": {"name": "r²SCAN, with Löwdin's projections of the states", "program": "our DFT code", "known_error": "In our tests on 61 crystals, our DFT code and VASP agreed within 0.05 eV on a centre and 1 point on a share nine times in ten, but another choice of orbitals often changes a share by 10 to 60% of itself, and typically moves a centre by 0.1 eV, or by 0.3 for an early metal's d and 0.7 for a metal's p."}, "notes": ["Our DFT code projects the states on free atoms' orbitals, made orthogonal by Löwdin's method, and our own script averages over energy, so counts and shares are approximate.", "A shell's centre is the mean energy of the middle 80% of its filled states, over all its element's atoms, and its marks are the means around their 10% and 90% points. Its count includes its share of the bonds, so a formally empty shell has one too.", "What a shell has below the lowest energy that is counted, as in the 2s bands of N, O and F, is left out, so its count can be short.", "Energies are from the valence-band top, and states are counted down to −12 eV. A shell may have gaps between its marks, so its centre is a mean and needn't be a level. Weight in a distant band can pull a mark far out, and the centre too.", "The shares of the highest filled and the lowest empty state are means over any states that are degenerate with them. Those within 0.3 eV can differ, since a flatter band nearby can outweigh that state.", "The rest of the states lies in shells that aren't named, such as most elements' outer s, or in no orbital, as between the atoms. Most metals' empty p shells aren't projected on, so their neighbours' counts and shares take in part of that weight.", "The d shell of La is wide enough to take in part of the neighbours' states, so its weight in the filled states can be too high.", "The f shell of La is empty in the free atom, so its count is mixed in from other states, and its weight in the filled states depends much on the projection.", "r²SCAN puts the empty f levels of La too low, so their share of the lowest empty states can be too high.", "These states are calculated without spin–orbit coupling, which would split Hf 5d.", "The remaining notes are on the crystal's structure and ground state.", "The gap in r²SCAN is typically 20 to 30% too narrow, by our tests."], "caution": "The crystal's structure or ground state is in some doubt; see the notes after the results.", "values": {"filled_shells": {"La 5d": {"electrons_per_atom": 1.1, "centre_eV": -2.19, "lower_mark_eV": -3.2, "upper_mark_eV": -0.8}, "La 4f": {"electrons_per_atom": 0.2, "centre_eV": -1.25, "lower_mark_eV": -2.7, "upper_mark_eV": -0.3}, "Hf 5d": {"electrons_per_atom": 1.7, "centre_eV": -2.59, "lower_mark_eV": -3.3, "upper_mark_eV": -1.3}, "O 2p": {"electrons_per_atom": 4.8, "centre_eV": -1.62, "lower_mark_eV": -3.1, "upper_mark_eV": -0.4}}, "shares_within_0.3_eV_of_the_valence_band_top_percent": {"O 2p": 91, "La 4f": 2, "La 5d": 2, "Hf 5d": 1, "the rest": 4}, "shares_within_0.3_eV_of_the_conduction_band_bottom_percent": {"La 5d": 27, "La 4f": 21, "Hf 5d": 17, "O 2p": 6, "the rest": 29}, "shares_of_the_highest_filled_state_percent": {"O 2p": 91, "La 4f": 3, "La 5d": 2, "the rest": 4}, "shares_of_the_lowest_empty_state_percent": {"La 5d": 24, "La 4f": 18, "Hf 5d": 16, "O 2p": 5, "the rest": 36}}, "structure": {"cell": {"a": 11.718, "b": 5.624, "c": 7.889, "beta": 110.5}, "sites": [["La", "8f", 0.1712, 0.4739, 0.3325], ["Hf", "4a", 0, 0, 0], ["O", "4e", 0, 0.1319, 0.25], ["O", "8f", 0.1367, 0.2475, 1.0347], ["O", "8f", 0.1473, 0.2409, 0.6031]], "relaxed_in": "r²SCAN", "starting_structure": "a calculated one from the Materials Project"}, "ground_state": {"method": "r²SCAN", "program": "our DFT code", "energy_above_hull_meV_per_atom": 49, "magnetic_order": "none"}, "notes_on_the_results": {"notes": ["The remaining notes are on the crystal's structure and ground state.", "The crystal's relaxation moved far from the starting structure.", "Another structure of this formula, one from the Materials Project in space group Pnma, lies 22 meV per atom below the crystal."]}, "run_times": {"this_property": ["Our DFT code, r²SCAN single point with density of states (16 atoms, 100 k-points, 968-point k-mesh for the density of states): 39 s on 16 vCPUs (AMD EPYC)."]}}